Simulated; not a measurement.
{"formula": "Ti2MnIr", "space_group": "P4/mmm", "property": "plasma frequency and Fermi velocity", "method": {"name": "r²SCAN", "program": "The DFT code and BoltzTraP2 26.3.1", "known_error": "In our tests on 28 metals, its plasma frequencies missed the measured ones by 13% in the median and were mostly too high, most of all in the magnets Fe and FeSn, at 1.7 and 2.6 times the measured."}, "notes": ["BoltzTraP2 interpolated the bands from 336 irreducible k-points. The sums over the Fermi surface are at 300 K, without spin–orbit coupling. The plasma frequency is Drude's, unscreened. All electrons are taken to have one mean free path λ, which isn't calculated. Correlations that make electrons heavier are left out."], "structure": {"cell": {"a": 4.291, "c": 3.031}, "sites": [["Ti", "2e", 0, 0.5, 0.5], ["Mn", "1a", 0, 0, 0], ["Ir", "1c", 0.5, 0.5, 0]], "relaxed_in": "r²SCAN", "starting_structure": "a calculated one from the Open Quantum Materials Database"}, "values": {"plasma_frequency_eV": 3.54, "rms_fermi_velocity_1e5_m_per_s": 5.88, "resistivity_times_mean_free_path_1e-16_ohm_m2": 23.5, "lowest_plasma_frequency_eV": 3.36, "highest_plasma_frequency_eV": 3.63, "resistivity_times_mean_free_path_along_best_axis_1e-16_ohm_m2": 22.9, "resistivity_times_mean_free_path_along_worst_axis_1e-16_ohm_m2": 25.0}, "ground_state": {"method": "r²SCAN", "program": "dft", "energy_above_hull_meV_per_atom": 37, "magnetic_order": "none"}, "notes_on_the_results": {"notes": ["The plasma frequency is 3.63 eV in the ab plane and 3.36 along c, with a root mean square of 3.54. On their own k-mesh, these sums have 0.19 states per eV and atom at the Fermi level.", "The resistivity times λ is 22.9 × 10⁻¹⁶ Ω m² in the ab plane and 25.0 along c, with a harmonic mean of 23.5.", "The remaining notes are on the crystal's structure and ground state.", "The crystal lies 37 meV per atom above another structure of this formula, one from the Materials Project in space group Fm-3m."]}, "run_times": {"this_property": ["r²SCAN single point with band energies, 3 runs (4 atoms, 784 k-points): from 6 s (bands at 135 k-points) to 25 s (bands at 320 k-points) on 4 vCPUs, summing to 38 s.", "BoltzTraP2, band interpolation and Boltzmann transport, 2 runs (4 atoms, 6 bands): 7 s (135 irreducible k-points) and 7 s (336 irreducible k-points) on 4 vCPUs (Intel Xeon).", "Together these used 3.5 vCPU-minutes."]}}